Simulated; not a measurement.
{"formula": "CeCBr", "space_group": "C2/m", "property": "orbital make-up of the electronic states", "method": {"name": "r²SCAN+rVV10, with Löwdin's projections of the states", "program": "our DFT code", "known_error": "In our tests on 61 crystals, our DFT code and VASP agreed within 0.05 eV on a centre and 1 point on a share nine times in ten, but another choice of orbitals often changes a share by 10 to 60% of itself, and typically moves a centre by 0.1 eV, or by 0.3 for an early metal's d and 0.7 for a metal's p."}, "notes": ["Our DFT code projects the states on free atoms' orbitals, made orthogonal by Löwdin's method, and our own script averages over energy, so counts and shares are approximate.", "A shell's centre is the mean energy of the middle 80% of its filled states, over all its element's atoms, and its marks are the means around their 10% and 90% points. Its count includes its share of the bonds, so a formally empty shell has one too.", "Energies are from the valence-band top, and states are counted down to −12 eV, or −17 for Ce 5d, C 2p and Br 4p. A shell may have gaps between its marks, so its centre is a mean and needn't be a level. Weight in a distant band can pull a mark far out, and the centre too.", "The shares of the highest filled and the lowest empty state are means over any states that are degenerate with them. Those within 0.3 eV can differ, since a flatter band nearby can outweigh that state.", "The rest of the states lies in shells that aren't named, such as most elements' outer s, or in no orbital, as between the atoms. Most metals' empty p shells aren't projected on, so their neighbours' counts and shares take in part of that weight.", "The d shell of Ce is wide enough to take in part of the neighbours' states, so its weight in the filled states can be too high.", "These states are calculated without spin–orbit coupling, which would split Br 4p and Ce 4f.", "The remaining notes are on the crystal's structure and ground state.", "r²SCAN leaves the 4f electron of trivalent Ce at the Fermi level, which can make an insulator a metal. A partly filled 4f shell has several states in r²SCAN, and a calculation can end in one that is up to 0.1 eV per atom above the lowest.", "Beside the open 4f shell of trivalent Ce, Eu or Yb, the gap in r²SCAN+rVV10 usually opens at the 4f levels, and was 4 to 8 times too narrow in our tests on five oxides.", "r²SCAN+rVV10 can choose the wrong magnetic order, or give one to a crystal that really has none."], "structure": {"cell": {"a": 7.38, "b": 3.887, "c": 9.899, "beta": 93.68}, "sites": [["Ce", "4i", 0.1477, 0, 0.1475], ["C", "4i", 0.4215, 0, 0.0304], ["Br", "4i", 0.1683, 0, 0.6569]], "relaxed_in": "r²SCAN+rVV10", "starting_structure": "a calculated one, made by putting other elements into a structure from the Materials Project or the Crystallography Open Database and relaxing it with the learned potential PET-OMat"}, "values": {"filled_shells": {"Ce 5d": {"electrons_per_atom": 1.9, "centre_eV": null, "lower_mark_eV": null, "upper_mark_eV": -0.4}, "Ce 4f": {"electrons_per_atom": 1.1, "centre_eV": -0.55, "lower_mark_eV": -3.2, "upper_mark_eV": -0.1}, "C 2p": {"electrons_per_atom": 3.0, "centre_eV": null, "lower_mark_eV": null, "upper_mark_eV": -1.5}, "Br 4p": {"electrons_per_atom": 5.3, "centre_eV": -4.04, "lower_mark_eV": -4.9, "upper_mark_eV": -3.3}}, "shares_within_0.3_eV_of_the_valence_band_top_percent": {"Ce 4f": 67, "Ce 5d": 19, "C 2p": 11, "Br 4p": 1, "the rest": 1}, "shares_within_0.3_eV_of_the_conduction_band_bottom_percent": {"Ce 4f": 70, "Ce 5d": 20, "C 2p": 8, "Br 4p": 1, "the rest": 1}, "shares_of_the_highest_filled_state_percent": {"Ce 4f": 55, "Ce 5d": 25, "C 2p": 17, "Br 4p": 1, "the rest": 2}, "shares_of_the_lowest_empty_state_percent": {"Ce 4f": 85, "Ce 5d": 9, "C 2p": 5, "the rest": 1}}, "ground_state": {"method": "r²SCAN+rVV10", "program": "our DFT code", "energy_above_hull_meV_per_atom": 13, "magnetic_order": "antiferromagnetic"}, "notes_on_the_results": {"notes": ["Part of Ce 5d lies far down, among the s bands, which pull its lower mark down to −9.8 eV, and can pull its centre too, which comes out at −3.62 eV, so neither is given as a value.", "Part of C 2p lies far down, among the s bands, which pull its lower mark down to −8.9 eV, and can pull its centre too, which comes out at −4.06 eV, so neither is given as a value."]}, "run_times": {"this_property": ["Our DFT code, r²SCAN+rVV10 single point with density of states (6 atoms, 400 k-points, 1,536-point k-mesh for the density of states, spin-polarised): 5.2 min on 16 vCPUs (Intel Xeon)."]}}